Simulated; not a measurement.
{"step": "cyclo[CH(SiH)CHCHCHCH]* → cyclo[CH(Si)CHCHCHCH]* + H*", "face": "Mo₃Si(110)", "about": "Part of a network of reactions for the thermal atomic layer deposition of Mo3Si on itself. The slab was cut from the crystal at rev-vdW-DF2's lattice (a = 4.891 Å), and is 6.7 Å thick, with its lowest 44% of atoms held and Si outermost. In rev-vdW-DF2 it had the lowest surface energy of 15 endings of 5 low-index faces that aren't polar, each in its smallest cell, at chemical potentials midway between those of the film's equilibria with its two neighbouring solids. In rev-vdW-DF2's tests of this slab with Cl, CO and an adatom, a finer k-mesh than the energies' moved an energy of adsorption by up to 0.008 eV (0.5%), a wider cell (where the site was the same) by 0.005 eV (0.3%), and more held layers by 0.05 eV (3.1%), where the percentages are of those energies' mean size.", "method": "Plane-wave PAW DFT in our DFT code. rev-vdW-DF2 made the structures and vibrations, from starts that learned potentials proposed, and r²SCAN+rVV10, optB88-vdW and RPBE are single points on those structures. optB88-vdW is close kin to rev-vdW-DF2, so their agreement shows little, and RPBE has no dispersion, so it binds large fragments too weakly. A star marks what is adsorbed. Each fragment is alone in its cell on a clean face, where a film that grows is crowded and rough. Energies are electronic, with no zero-point energy unless they say so. The slab is Mo48Si24, with its lowest 32 atoms held, in a cell of 1.35 nm² by 25 Å, with a dipole correction. Its k-mesh is 2×2 shifted for structures and 3×3 shifted for energies, which are extrapolated from a Gaussian smearing of 0.2 eV. Each energy had a search for lower electronic states. rev-vdW-DF2's also tested for a magnet, and the other methods have spin only where it found one. Wavenumbers are with the slab held still, so by the reduced mass the stretch of a bond to one of its atoms is too low, by up to about half where that atom is much the lighter. Reactants and products are each at their lowest found, and apart, from runs that aren't among those timed here. Atoms count as bonded within 1.22 times the sum of their covalent radii plus 0.1 Å, and hollows of different stacking aren't told apart.", "search": "The learned potential PET-MAD began 18 scans and 40 guesses with the bonds half made, and refined the lowest, which it also tried at 24 other places. Another learned potential climbed from 32 copies of the lowest tops. DFT tried 4 of the lowest paths, and a lower one may exist. Moves between sites and conformers are taken to be faster than the step. One calculator jumped between all these structures, which is the likely cause of any warning on its trajectory's energy.", "known_errors": ["Against 15 barriers of small molecules on Ru, Rh, Ir and NiAl, derived from measurements (three are those of functionals that match molecular beams, one of them RPBE), the mean absolute error was 0.41 eV (46% of the mean size) in rev-vdW-DF2, 0.50 (55%) in r²SCAN+rVV10, 0.35 (39%) in optB88-vdW and 0.16 (18%) in RPBE. On average rev-vdW-DF2 put the 7 from the gas 0.56 eV (77%) too low, the 5 splittings on the surface 0.29 eV (31%) too low and the 3 recombinations 0.28 eV (22%) too high. In rev-vdW-DF2, 29 differences between them of over 0.2 eV (0.87 on average) were 58% off, and 86% had the right sign. So rev-vdW-DF2 missed our pass mark (0.2 eV and 25%, with differences under 50% off and 85% right in sign). RPBE met it. Trends between faces are barely tested. No measured case had a halogen, a precursor or a large ligand, or was on Mo or a silicide.", "A random 162 steps were searched again on PET-MAD alone, about three times as hard and from another seed. In rev-vdW-DF2 its top was over 0.1 eV lower (about 14% of a typical barrier) in 24, and that much higher in 11. Only 10 of the lower ones were converged saddles that lead to the products, and those were at most 0.5 eV lower.", "As a test of the program alone, VASP made r²SCAN+rVV10 single points on the same structures for 1099 steps of smaller fragments without spin. Its barriers differed from our DFT code's by a mean 0.004 eV (0.6% of their mean size), and by at most 0.03."], "outcome": "The top is a saddle that was converged on DFT's forces, with a negative curvature along its mode. DFT relaxations from its two sides gave the structures before and after it. Those could stop at 0.05 eV/Å, so either may be a shelf and no true minimum.", "top_above_the_reactants_eV": {"rev-vdW-DF2": 0.18, "r²SCAN+rVV10": 0.18, "optB88-vdW": 0.2, "RPBE": 0.22, "range": "0.04 eV, 21% of their mean size (0.02 eV without RPBE)"}, "reaction_energy_eV": {"rev-vdW-DF2": 0.23, "r²SCAN+rVV10": 0.22, "optB88-vdW": 0.28, "RPBE": 0.38, "range": "0.16 eV, 58% of their mean size (0.06 eV without RPBE)", "signs": "agree"}, "rates": {"about": "By transition-state theory, at kT/h over the highest in free energy of the top and the two sides, with no tunnelling, diffusion or count of equivalent paths. Where two fragments meet, a constant is per site, and is to be multiplied by both coverages. The adsorbate's atoms vibrate harmonically on a rigid slab, with imaginary modes and those under 50 cm⁻¹ raised to that, which understates the entropy of what is loosely bound.", "°C": [200, 300, 400], "forward": {"rev-vdW-DF2_zero_point_change_to_the_top_eV": -0.07, "rev-vdW-DF2_prefactor_over_the_top_at_300_°C_per_s": "9.7e+12", "log10_rate_constant_per_s": {"rev-vdW-DF2": [10.7, 11.1, 11.5], "r²SCAN+rVV10": [10.8, 11.2, 11.6], "optB88-vdW": [10.1, 10.7, 11.1], "RPBE": [9.1, 9.8, 10.4], "range": [1.7, 1.4, 1.2], "range_without_RPBE": [0.7, 0.5, 0.5]}}, "backward": "In every method its free energy only falls, so it's at the theory's ceiling of kT/h, about 1e13 per s."}, "in_rev-vdW-DF2": {"apart": {"cyclo[CH(SiH)CHCHCHCH]*": "Si to 2 Mo and 2 Si; H to 1 Mo", "H*": "H to 3 Mo", "cyclo[CH(Si)CHCHCHCH]*": "Si to 2 Mo and 2 Si"}, "along_the_path": {"before": {"eV_against_the_top_on_the_structures_mesh": -0.16, "parting_Si1–H2_Å": 1.72, "bonded": "Si to 2 Mo and 2 Si; H to 1 Mo"}, "top": {"eV_against_the_top_on_the_structures_mesh": 0.0, "parting_Si1–H2_Å": 2.39, "bonded": "Si to 2 Mo and 2 Si; H to 1 Mo"}, "after": {"eV_against_the_top_on_the_structures_mesh": -0.02, "parting_Si1–H2_Å": 2.69, "bonded": "Si to 2 Mo and 2 Si; H to 1 Mo and 1 Si"}}, "at_the_top": {"bonds_to_the_slab_Å": {"Si1–Mo(s)": [2.48, 2.49], "Si1–Si(s)": [2.5, 2.51], "H2–Mo(s)": [1.78]}, "own_bonds_Å": {"Si1–C3": 1.94, "C3–C5": 1.48, "C5–C7": 1.37, "C7–C9": 1.45, "C3–C11": 1.49, "C9–C11": 1.37}, "bader_charge_e": -0.27, "bader_charges_e": {"Si1": 0.58, "C3": -0.6, "C5": -0.06, "C7": -0.03, "C9": -0.03, "C11": -0.07}, "work_function_eV": {"clean": 4.7, "with_it": 4.43}, "d_band_centre_of_the_bonded_atoms_when_clean_eV": -0.28, "largest_move_of_a_slab_atom_Å": 0.15, "wavenumbers_cm-1": "429i 34 50 67 98 149 225 229 237 475 555 561 688 701 741 807 808 887 909 916 949 971 1025 1073 1098 1206 1273 1372 1425 1529 1601 3014 3108 3119 3135 3139", "structure_Å": "Si1 0.00 0.00 1.37; H2 0.92 -2.19 1.09; C3 -0.05 -0.26 3.29; H4 -0.18 0.74 3.74; C5 1.19 -1.01 3.58; H6 2.19 -0.58 3.57; C7 0.86 -2.33 3.77; H8 1.56 -3.14 3.94; C9 -0.58 -2.48 3.68; H10 -1.11 -3.42 3.78; C11 -1.14 -1.25 3.44; H12 -2.20 -1.03 3.34; Mo(s) 0.41 -1.59 -0.51; Mo(s) -0.38 1.55 -0.53; Si(s) -1.99 -0.65 0.00; Si(s) 2.02 0.63 0.02"}}, "notes": ["In rev-vdW-DF2, r²SCAN+rVV10, optB88-vdW, RPBE the top lies below the reactants or the products, so the barrier is only the rise to the higher of those."], "run_times": ["a search for a fragment's poses with the learned potential PET-MAD (84 atoms): 681 s on 16 vCPUs (AMD EPYC).", "a search for a step's saddles with the learned potential PET-MAD (84 atoms): 723 s on 16 vCPUs (Intel Xeon).", "rev-vdW-DF2 search for a saddle and its ends in our DFT code, with the learned potential PET-MAD choosing the steps, 2 runs (84 atoms): 380 to 1,087 s each on 16 vCPUs (AMD EPYC, Intel Xeon).", "rev-vdW-DF2 relaxation of a slab in our DFT code (72 atoms): 31 s on 16 vCPUs (AMD EPYC).", "rev-vdW-DF2 single point on a slab in our DFT code, with a search for lower electronic states, 3 runs (72 to 84 atoms): 15 to 283 s each on 16 vCPUs (AMD EPYC).", "r²SCAN+rVV10 single point on a slab in our DFT code, with a search for lower electronic states, 2 runs (72 to 84 atoms): 108 to 188 s each on 16 vCPUs (AMD EPYC).", "optB88-vdW single point on a slab in our DFT code, with a search for lower electronic states, 2 runs (72 to 84 atoms): 43 to 56 s each on 16 vCPUs (AMD EPYC).", "RPBE single point on a slab in our DFT code, with a search for lower electronic states, 2 runs (72 to 84 atoms): 35 to 50 s each on 16 vCPUs (AMD EPYC).", "searches for saddles and their ends with a learned potential, and not DFT (84 atoms): 47 s on one shared H100.", "rev-vdW-DF2 force constants of an adsorbate by finite differences in our DFT code, 2 runs (84 atoms): 570 to 618 s each on 16 vCPUs (AMD EPYC)."]}